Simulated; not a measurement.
{"formula": "RbSn2Br5", "space_group": "I4/mcm", "property": "point defect", "of": {"defect": "Sn vacancy"}, "method": {"name": "HSE06 supercell at one k-point, with the atoms held where r²SCAN+rVV10 left them after a search in PBEsol, and corrected for its size", "program": "VASP 6.6.1, with our DFT code for the band gap and the permittivities, and pydefect 0.10.1 for the correction", "known_error": "This sort of defect wasn't checked systematically, but donors' levels deeper than 0.1 eV were 0.3 eV from measured ones on average, and anion vacancies' 0.5 eV; it binds localised holes less deeply than our study in r²SCAN, by up to 2 eV in the widest gaps."}, "notes": ["Charges from +2 to −2 were calculated, in a supercell of 64 atoms whose images lie 11.8 Å apart. There, at one mean-value k-point, away from Γ, VASP relaxed 33 defect structures with PBEsol, and then, with r²SCAN+rVV10, the best at each charge that the defect held. A relaxation stops, often at its first step in the second functional, once it is predicted to gain under 4 meV more in the first or 8 meV in the second, and that gain is counted. One that runs out of steps may have up to 50 meV left. The size correction (after Kumagai and Oba) uses a static permittivity taken as 7 to 179 by axis. In our DFT code's perturbation theory with r²SCAN a polar vibration is too near zero in frequency to fix the permittivity, and that vibration is taken as real and very soft.", "Only the nearest neighbours are listed, so longer bonds may be left out.", "The remaining notes are on the crystal's structure and ground state.", "The gap of a halide in r²SCAN+rVV10 is typically 25 to 35% too narrow, by our tests."], "caution": "Some of these results are doubtful; see the notes after them.", "values": {"host_band_gap_eV": 3.03, "stable_charges": [0, -2], "further_charges_may_be_stable": true, "transition_levels": [{"charges": "0/-2", "above_valence_band_eV": 1.04, "below_conduction_band_eV": 1.99}]}, "structure": {"cell": {"a": 8.355, "c": 14.604}, "sites": [["Rb", "4a", 0, 0, 0.25], ["Sn", "8h", 0.1777, 0.6777, 0], ["Br", "4c", 0, 0, 0], ["Br", "16l", 0.1605, 0.6605, 0.364]], "relaxed_in": "r²SCAN+rVV10", "starting_structure": "a calculated one from the Materials Project"}, "ground_state": {"method": "r²SCAN+rVV10", "program": "our DFT code", "energy_above_hull_meV_per_atom": 0, "magnetic_order": "none"}, "notes_on_the_results": {"notes": ["VASP then ran HSE06 on four of the defect's structures and on the perfect cell, with the atoms held. Those are the states that were stable in r²SCAN or might become so, and the hybrid hasn't tested any other charge. The valence-band top is the perfect cell's highest level, moved by r²SCAN's step from its k-point to the true top, and the gap of 3.0 eV is HSE06's by our DFT code. These values leave out spin–orbit coupling, which narrows the ground state's gap by 0.06 eV.", "As the Fermi level rises through the gap, the defect's charge goes from 0 to −2. (0/−2) lies 1.04 eV above the valence-band top and 1.99 eV below the conduction-band bottom. It takes more than one electron at once (negative U), and there the charge −1 lies 0.32 eV higher. No positive state was found to be stable in the gap.", "Counting from the valence-band top, the study from r²SCAN+rVV10's energies, in the same gap, has (0/−1) at 0.87 eV; (−1/−2) at 1.01 eV. That study's energy at a charge of −1 isn't plain r²SCAN's, whose self-interaction tends to spread a carrier. The trapped hole's energy is taken from its orbital, as calculated in the same structure without that carrier.", "At a charge of −2, its 4 nearest Br (at first 2.76 to 3.07 Å away) move about 0.1 Å outwards. At a charge of 0, one Br atom nearby moves 1.0 Å towards the site, and then has 1 Sn at 2.65 Å, while 2 other Br atoms move 0.6 to 0.7 Å.", "With self-interaction taken out, the study in r²SCAN traps a hole 1.01 eV from the valence-band top, at a charge of −1. Methods can differ by half an eV or more on such a carrier, even on one structure.", "At a charge of +2 at least one starting structure didn't settle, or rearranged the whole cell, and is left out. At a charge of 0 or above, the vacancy's holes can bond the anions around it in many ways. So further starting structures brought those anions together, or moved one towards the empty site. The most promising new structures, if any, were also relaxed in r²SCAN+rVV10, and count where it finds them clearly lower. A still lower one isn't ruled out. At a charge of +1, r²SCAN+rVV10's own state would be stable. It is left out, since this method can't put a further hole's energy on the same footing as the trapped first one's, so the defect may well turn positive.", "HSE06 often makes so wide a gap too narrow, by a few tenths of an eV or, in the widest, by over 2 eV, so levels may lie further from one edge or both than is given, and one just inside the true gap may be missed."]}, "run_times": {"this_property": ["Our DFT code, r²SCAN single point, 2 runs (16 atoms): 10 s (16 k-points) and 15 s (75 k-points) on 4 vCPUs (AMD EPYC).", "Our DFT code, r²SCAN single point with band energies (16 atoms, 16 k-points, bands at 38 k-points): 8 s on 16 vCPUs (AMD EPYC).", "Our DFT code, r²SCAN single point with band energies, 4 runs (16 atoms, 16 k-points): from 12 s to 17 s (both of those: bands at 15 k-points) on 4 vCPUs (AMD EPYC), summing to 58 s.", "Our DFT code, HSE06 single point with band energies (16 atoms, 16 k-points, bands at 2 k-points): 84 s on 16 vCPUs (AMD EPYC).", "Our DFT code, r²SCAN single point with band energies (16 atoms, 75 k-points, bands at 4 k-points): 13 s on 4 vCPUs (AMD EPYC).", "Our DFT code, r²SCAN DFPT Γ-point phonons, permittivity and Born charges with their ground state (16 atoms, 32 k-points, further k-points of its own for the field's response): 45 s on 16 vCPUs (Intel Xeon).", "pydefect, finite-size charge corrections, 37 runs: 3 to 13 s each on 4 vCPUs, summing to 3.1 min.", "Its runs, timed or not, include those on the perfect crystal, and the semilocal search for the defect's structures."]}}